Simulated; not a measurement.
{"formula": "LaPd2As2", "space_group": "I4/mmm", "property": "relaxed structure and ground state", "method": {"name": "PBE", "program": "dft", "in_general": "The crystal is relaxed with density functional theory in a plane-wave PAW code, using PBE, a GGA functional, with spin. DFT starts from a learned potential's guess (PET-MAD or PET-OMat) where that lies near the starting structure, and from the starting structure too where the guess goes far. A few collinear magnetic orders are tried wherever a moment survives, and the relaxation keeps the starting symmetry unless such an order lowers it. All this is at 0 K, for perfectly ordered crystals, without zero-point energy, spin–orbit coupling, a Hubbard U or long-range dispersion forces."}, "values": {"volume_Å3_per_atom": 19.91, "density_g_per_cm3": 8.37, "formation_energy_eV_per_atom": -0.907, "band_gap_eV": 0.0, "magnetic_order": "none"}, "structure": {"cell": {"a": 4.351, "c": 10.518}, "sites": [["La", "2a", 0, 0, 0], ["Pd", "4d", 0, 0.5, 0.25], ["As", "4e", 0, 0, 0.3791]], "relaxed_in": "PBE", "starting_structure": "a calculated one from the Materials Project", "before_relaxation": {"space_group": "I4/mmm", "cell": {"a": 4.33, "c": 10.443}, "sites": [["La", "2a", 0, 0, 0], ["Pd", "4d", 0, 0.5, 0.25], ["As", "4e", 0, 0, 0.3796]]}}, "notes_on_the_results": {"notes": ["Relaxed LaPd₂As₂: space group I4/mmm, 5 atoms in the primitive cell, 19.91 Å³ per atom, 8.37 g/cm³", "Neighbours: La has 8 As at 3.33 Å and 8 Pd at 3.41 Å [2 more As at 3.99 Å]. Pd has 4 As at 2.56 Å, 4 Pd at 3.08 Å and 4 La at 3.41 Å [PdAs₄ tetrahedron, angles 106 to 116°]. As has 1 As at 2.54 Å, 4 Pd at 2.56 Å and 4 La at 3.33 Å.", "Formation energy: −0.907 eV per atom, from double hcp La (space group P6_3/mmc), fcc Pd (space group Fm-3m) and grey As (space group R-3m).", "Magnetism: no moments. No lower state came from starting with parallel spins.", "Band gap (PBE): none, so it is a metal. The density of states at the Fermi level, averaged over about 0.1 eV, is 0.33 per eV per atom."]}, "run_times": {"this_calculation": ["PBE single point, 5 runs (5 atoms): from 5 s (128 k-points, spin-polarised) to 11 s (864 k-points) on 4 vCPUs (Intel Xeon), summing to 37 s.", "PBE relaxation (5 atoms, 400 k-points, 5 steps): 12 s on 4 vCPUs (Intel Xeon).", "PBE single point with band energies (5 atoms, 512 k-points, bands at 199 k-points): 13 s on 4 vCPUs (Intel Xeon).", "Together these used 4.1 vCPU-minutes."]}}